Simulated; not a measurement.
{"formula": "RbP", "space_group": "Pnma", "property": "orbital make-up of the electronic states", "method": {"name": "r²SCAN+rVV10, with Löwdin's projections of the states", "program": "our DFT code", "known_error": "In our tests on 61 crystals, our DFT code and VASP agreed within 0.05 eV on a centre and 1 point on a share nine times in ten, but another choice of orbitals often changes a share by 10 to 60% of itself, and typically moves a centre by 0.1 eV, or by 0.3 for an early metal's d and 0.7 for a metal's p."}, "notes": ["Our DFT code projects the states on free atoms' orbitals, made orthogonal by Löwdin's method, and our own script averages over energy, so counts and shares are approximate.", "A shell's centre is the mean energy of the middle 80% of its filled states, over all its element's atoms, and its marks are the means around their 10% and 90% points. Its count includes its share of the bonds, so a formally empty shell has one too.", "Energies are from the Fermi level, and states are counted down to −17 eV. A shell may have gaps between its marks, so its centre is a mean and needn't be a level. Weight in a distant band can pull a mark far out, and the centre too.", "Densities of states are of both spins, and are converged to about 5%, except beside narrow peaks and in dips. Those at the Fermi level are averaged over about 0.1 eV, so beside a steep edge they take in its tail.", "The empty d shell of Rb isn't projected on, though those of Ca, Sr and Ba are. So the other atoms' figures take in part of that weight, and can read up to about a fifth higher than they would beside one of those three.", "The rest of the states lies in shells that aren't named, such as most elements' outer s, or in no orbital, as between the atoms. Most metals' empty p shells aren't projected on, so their neighbours' counts and shares take in part of that weight.", "These states are calculated without spin–orbit coupling, which would split Rb 4p."], "structure": {"cell": {"a": 19.354, "b": 3.845, "c": 6.39}, "sites": [["Rb", "4c", 0.0351, 0.25, 0.2354], ["Rb", "4c", 0.2855, 0.25, 0.9177], ["P", "4c", 0.1118, 0.25, 0.7392], ["P", "4c", 0.3617, 0.25, 0.4176]], "relaxed_in": "r²SCAN+rVV10", "starting_structure": "a calculated one from the Open Quantum Materials Database"}, "values": {"filled_shells": {"Rb 4p": {"electrons_per_atom": 6.0, "centre_eV": -12.64, "lower_mark_eV": -13.1, "upper_mark_eV": -12.2}, "P 3p": {"electrons_per_atom": 3.9, "centre_eV": -3.19, "lower_mark_eV": -8.0, "upper_mark_eV": -0.7}}, "states_at_the_fermi_level_per_eV_per_atom": 0.3, "mean_states_per_eV_per_atom_in_ranges_from_the_fermi_level": {"−1.5 to 0 eV": 0.28, "−0.3 to 0 eV": 0.41, "0 to 0.3 eV": 0.23, "0 to 1.5 eV": 0.22}, "shares_at_the_fermi_level_percent": {"P 3p": 75, "the rest": 25}, "states_at_the_fermi_level_per_eV_per_atom_of_its_element": {"P 3p": 0.44}}, "ground_state": {"method": "r²SCAN+rVV10", "program": "our DFT code", "energy_above_hull_meV_per_atom": 89, "magnetic_order": "none"}, "notes_on_the_results": {"notes": ["Within 1.5 eV of the Fermi level the density of states, per eV and atom and averaged over about 0.1 eV, is highest (0.53) at −0.30 eV. It stays above half of that from −0.72 to +0.13 eV. Within 1.5 eV of the Fermi level it is lowest (0.10) at +0.80 eV.", "The remaining notes are on the crystal's structure and ground state.", "The crystal's relaxation began in space group P2_12_12_1 with 16 atoms in the primitive cell, and ended within 0.03 Å of the higher symmetry of space group Pnma.", "Another structure of this formula, one built by analogy with a form of RbSb, in space group P2_1/c, lies 86 meV per atom below the crystal."]}, "run_times": {"this_property": ["Our DFT code, r²SCAN+rVV10 single point with density of states (16 atoms, 162 k-points, 748-point k-mesh for the density of states): 1.8 min on 16 vCPUs (Intel Xeon)."]}}